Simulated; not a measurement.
{"material": "amorphous Ga₀.₉Y₀.₁O₁.₅ on monolayer WSe₂", "family": "amorphous insulators on monolayer channels", "design": {"channel": "WSe2", "host": "Ga", "guest": "Y", "share": 0.1, "nitrogen": 0}, "what": "one periodic stack of amorphous Ga₀.₉Y₀.₁O₁.₅ and monolayer WSe₂, with two interfaces", "formula": "Ga52W12Y6H8O91Se24", "method": "A stack is periodic, with one perfect trigonal prismatic sheet of 12 formula units between the two faces of a film of the insulator. The film was melted and quenched alone by the learned potential PET-MAD, with every mass set to 25 u, and four hydrogens on each face, which extra anions balance (two H₂O in an oxide). Restraints kept it within 21 Å, the anions apart, and each hydrogen on an anion near its face. That potential, with D3's dispersion, laid the sheet on the film and set the stack's height. Then r²SCAN+rVV10 relaxed its atoms for up to about eight steps at Γ, and r²SCAN at one other k-point lined up the sheet and the film's middle by the potentials at their atoms. The insulator's edges are medians over 6 cells of the glass alone, which PET-MAD quenched and r²SCAN relaxed. They are from PBE0 with 1/ε∞ of exact exchange, in one snapshot of PET-MAD's zero-point and 300 K vibrations. The sheet is cut from the 2H crystal, as r²SCAN+rVV10 relaxes that. Its edges are the free sheet's in HSE06, each moved as spin–orbit coupling moves r²SCAN's. The code is our DFT code, but for the crystal, the spin–orbit shifts and the glass's ε∞, which are VASP's.", "check_against_measurements": {"summary": "This method failed its check, against 20 barriers for holes by photoemission on MoS₂ and WS₂ of one or more layers. A change of insulator was 1.31 eV off (root mean square), where 0.5 was allowed and predicting no change gives 1.28. The values were 1.0 eV off, and the worst, one each of TiO₂ and ZnO, 2.5 eV. Three changes of channel on silica were 0.95 eV off, against 0.57. Six conduction edges by internal photoemission were from 0.4 eV too low to 1.4 eV too high. These figures are from before hydrogen was tethered to the anions in the melt. The channel's gap, which the barrier for electrons subtracts, is unchecked, as are the density, the permittivity and the bonds.", "properties": {}}, "caveats": ["The barriers rest on the dipoles of the film's faces, which the potential and the assumed amount of hydrogen set, and the standard errors leave that out. The potential feels no long-range field, and nothing keeps a film unpolarised. So a stack's barriers are for the film's middle, between faces whose own can differ by 2 eV. An insulator that is grown on a sheet may meet it quite differently, and its screening of the sheet's gap isn't included.", "A stack has a gap if r²SCAN gives it over 0.3 eV at its one k-point. The others are averaged in, and the mean is unsound if they are the majority.", "By our own rule, a cell is partly crystallised if its cations' strongest Bragg peak is over half a perfect crystal's. Glassy ones have 0.15 to 0.4 of it, and some lie between.", "The hybrid's gaps of these glasses can miss those of real films by about 2 eV either way. Silica's is 9.9 eV against a measured 8.9 (Afanas'ev and Stesmans, 2000).", "The quick quench leaves defects in some films, such as molecules of water, or silicon with under four anions."], "this_stack": {"electron_barrier_ev": -0.513, "hole_barrier_ev": 3.628, "r2scan_gap_at_one_k_point_ev": 1.488}, "mean_of_all_stacks": {"electron_barrier_ev": -0.143, "hole_barrier_ev": 3.255, "percent_with_a_gap": 100.0}, "partly_crystallised": false, "strongest_bragg_peak_of_the_cations": 0.177, "closest_pair_across_without_hydrogen": {"atoms": "Se–O", "angstrom": 2.85}, "hydrogens_on_no_anion": 0, "quench_ps": 14.4, "structure_from_learned_potential": {"lattice_angstrom": [[11.424, 0.0, 0.0], [-5.712, 9.894, 0.0], [0.0, 0.0, 26.433]], "sites_fractional": [["W", 0.1493, 0.6857, 0.0608], ["Se", 0.8147, 0.3528, 0.9973], ["Se", 0.8159, 0.3528, 0.1235], ["W", 0.317, 0.0186, 0.0617], ["Se", 0.9831, 0.6861, 0.9978], ["Se", 0.9829, 0.6856, 0.1239], ["W", 0.1488, 0.1862, 0.0605], ["Se", 0.818, 0.8538, 0.9977], ["Se", 0.8164, 0.8547, 0.1228], ["W", 0.3167, 0.5198, 0.06], ["Se", 0.9826, 0.1874, 0.9976], ["Se", 0.9814, 0.1881, 0.122], ["W", 0.4825, 0.8526, 0.0608], ["Se", 0.1499, 0.5202, 0.997], ["Se", 0.1497, 0.5185, 0.1231], ["W", 0.4831, 0.3537, 0.0607], ["Se", 0.1513, 0.0181, 0.9993], ["Se", 0.1494, 0.0199, 0.1237], ["W", 0.6497, 0.6864, 0.0604], ["Se", 0.3157, 0.3517, 0.9973], ["Se", 0.3152, 0.3529, 0.123], ["W", 0.8156, 0.021, 0.06], ["Se", 0.4837, 0.687, 0.9974], ["Se", 0.4828, 0.6855, 0.1234], ["W", 0.6489, 0.1862, 0.0607], ["Se", 0.3159, 0.8528, 0.998], ["Se", 0.3157, 0.8515, 0.1243], ["W", 0.8161, 0.5197, 0.0607], ["Se", 0.4821, 0.1856, 0.9983], ["Se", 0.4831, 0.1874, 0.1241], ["W", 0.9835, 0.852, 0.061], ["Se", 0.65, 0.5199, 0.9975], ["Se", 0.6496, 0.52, 0.1236], ["W", 0.9817, 0.3539, 0.0598], ["Se", 0.6484, 0.0194, 0.9975], ["Se", 0.6497, 0.0201, 0.1236], ["Ga", 0.8832, 0.9375, 0.7567], ["O", 0.8567, 0.7399, 0.4493], ["Ga", 0.8507, 0.7227, 0.291], ["O", 0.7685, 0.2653, 0.3045], ["O", 0.8467, 0.2694, 0.6707], ["Ga", 0.3401, 0.1754, 0.8209], ["O", 0.2941, 0.9677, 0.7197], ["O", 0.9667, 0.4254, 0.5743], ["O", 0.0644, 0.1349, 0.2095], ["Ga", 0.1852, 0.0529, 0.714], ["O", 0.5891, 0.4844, 0.7578], ["Ga", 0.8931, 0.4328, 0.637], ["O", 0.6961, 0.5341, 0.3871], ["Ga", 0.4858, 0.7829, 0.555], ["O", 0.9383, 0.8, 0.3503], ["O", 0.5555, 0.0094, 0.6968], ["O", 0.2469, 0.4474, 0.5252], ["Ga", 0.3591, 0.6235, 0.7564], ["Y", 0.1888, 0.5265, 0.5915], ["Y", 0.4498, 0.2812, 0.4102], ["Ga", 0.3288, 0.143, 0.511], ["O", 0.4619, 0.6931, 0.4925], ["Ga", 0.5523, 0.1092, 0.5312], ["O", 0.8333, 0.0505, 0.6375], ["Ga", 0.2238, 0.9088, 0.2947], ["Ga", 0.2336, 0.8393, 0.5352], ["O", 0.6387, 0.1177, 0.5915], ["Ga", 0.0519, 0.9005, 0.6079], ["O", 0.312, 0.1443, 0.8873], ["O", 0.0093, 0.6445, 0.4076], ["Ga", 0.9435, 0.2904, 0.3018], ["O", 0.7397, 0.2217, 0.4998], ["Ga", 0.8727, 0.6916, 0.6811], ["O", 0.7778, 0.0921, 0.4175], ["O", 0.303, 0.2456, 0.3523], ["O", 0.3569, 0.2952, 0.2371], ["O", 0.5239, 0.2623, 0.508], ["O", 0.1202, 0.2651, 0.6216], ["O", 0.7997, 0.5343, 0.8256], ["Ga", 0.6255, 0.6551, 0.7314], ["O", 0.2694, 0.9068, 0.3626], ["O", 0.5958, 0.2603, 0.6899], ["Ga", 0.7358, 0.4164, 0.3384], ["O", 0.6454, 0.5844, 0.6647], ["Ga", 0.0704, 0.8824, 0.823], ["O", 0.9307, 0.8461, 0.2388], ["O", 0.4756, 0.8503, 0.417], ["O", 0.5355, 0.7261, 0.7741], ["O", 0.3995, 0.0641, 0.2769], ["O", 0.3641, 0.0215, 0.5444], ["O", 0.1543, 0.0291, 0.2918], ["O", 0.9857, 0.4766, 0.8743], ["Ga", 0.93, 0.056, 0.8655], ["Y", 0.0972, 0.8736, 0.4147], ["O", 0.014, 0.2342, 0.8318], ["O", 0.9591, 0.4694, 0.7768], ["O", 0.277, 0.0977, 0.4469], ["O", 0.9287, 0.9239, 0.822], ["Ga", 0.1246, 0.183, 0.3679], ["O", 0.2588, 0.2123, 0.5551], ["O", 0.0234, 0.4338, 0.4668], ["O", 0.0691, 0.3111, 0.7261], ["Ga", 0.977, 0.1875, 0.6736], ["O", 0.9936, 0.4196, 0.2443], ["Ga", 0.1933, 0.4062, 0.4582], ["O", 0.7978, 0.3828, 0.4017], ["O", 0.2106, 0.4974, 0.7902], ["Ga", 0.0908, 0.4899, 0.7291], ["Ga", 0.9376, 0.1027, 0.4463], ["O", 0.9741, 0.987, 0.5643], ["O", 0.1881, 0.0465, 0.6406], ["O", 0.3748, 0.4041, 0.4524], ["Y", 0.8213, 0.7834, 0.5268], ["O", 0.5191, 0.9602, 0.791], ["Ga", 0.337, 0.1883, 0.2905], ["O", 0.4532, 0.3767, 0.6233], ["Ga", 0.6491, 0.4273, 0.5366], ["Ga", 0.5825, 0.1408, 0.3019], ["Ga", 0.995, 0.0398, 0.2676], ["Ga", 0.8363, 0.5635, 0.4335], ["Ga", 0.6246, 0.4101, 0.6521], ["O", 0.301, 0.2365, 0.7021], ["O", 0.8109, 0.5006, 0.4999], ["O", 0.7644, 0.0313, 0.8763], ["O", 0.6053, 0.5613, 0.5312], ["Ga", 0.3349, 0.7201, 0.4533], ["Ga", 0.2773, 0.232, 0.6288], ["O", 0.7226, 0.4114, 0.5971], ["Ga", 0.4461, 0.9627, 0.3787], ["Ga", 0.6466, 0.9129, 0.4455], ["O", 0.1857, 0.0425, 0.7899], ["Ga", 0.0584, 0.5163, 0.4044], ["O", 0.0661, 0.8126, 0.5519], ["O", 0.5558, 0.2852, 0.3271], ["O", 0.241, 0.5637, 0.4173], ["Ga", 0.7523, 0.8657, 0.6369], ["O", 0.0474, 0.2101, 0.31], ["O", 0.6677, 0.8359, 0.5743], ["O", 0.7656, 0.0027, 0.7633], ["O", 0.3151, 0.3214, 0.8013], ["O", 0.1408, 0.7414, 0.268], ["Ga", 0.4345, 0.5189, 0.5073], ["O", 0.3046, 0.746, 0.5676], ["Ga", 0.4658, 0.0567, 0.7463], ["Ga", 0.9302, 0.3369, 0.8271], ["O", 0.6889, 0.836, 0.39], ["O", 0.7949, 0.9377, 0.4851], ["Ga", 0.1551, 0.3141, 0.7866], ["Ga", 0.6931, 0.8911, 0.3228], ["Y", 0.7156, 0.3813, 0.7625], ["Ga", 0.9898, 0.6187, 0.8287], ["O", 0.3967, 0.5189, 0.7076], ["Ga", 0.0827, 0.1716, 0.557], ["O", 0.9794, 0.1946, 0.5108], ["Y", 0.7807, 0.0618, 0.5522], ["O", 0.0573, 0.7855, 0.6685], ["O", 0.4147, 0.6165, 0.5972], ["O", 0.0719, 0.5195, 0.662], ["O", 0.0198, 0.0275, 0.407], ["O", 0.2336, 0.7998, 0.4682], ["Ga", 0.6898, 0.0535, 0.8203], ["O", 0.0462, 0.0674, 0.9127], ["Ga", 0.6644, 0.1571, 0.6576], ["O", 0.5374, 0.1309, 0.4112], ["O", 0.8204, 0.5094, 0.687], ["Ga", 0.0218, 0.5725, 0.2862], ["O", 0.8147, 0.7591, 0.7352], ["O", 0.0572, 0.7659, 0.8711], ["O", 0.6197, 0.7921, 0.685], ["Ga", 0.5939, 0.8951, 0.7354], ["Ga", 0.7189, 0.2114, 0.4278], ["Ga", 0.4792, 0.5487, 0.6411], ["O", 0.8472, 0.5537, 0.2915], ["O", 0.4883, 0.2048, 0.7839], ["Ga", 0.4132, 0.3774, 0.7408], ["O", 0.0144, 0.0495, 0.7123], ["Ga", 0.892, 0.3944, 0.5121], ["O", 0.5664, 0.9776, 0.3252], ["O", 0.2516, 0.6816, 0.7255], ["O", 0.8207, 0.0078, 0.2809], ["O", 0.8598, 0.7875, 0.6244], ["O", 0.0285, 0.4615, 0.3374], ["Ga", 0.1705, 0.7852, 0.7185], ["O", 0.0804, 0.2733, 0.4153], ["O", 0.0554, 0.7495, 0.7733], ["O", 0.5689, 0.9544, 0.5125], ["Ga", 0.767, 0.7293, 0.3833], ["O", 0.7512, 0.2361, 0.8119], ["O", 0.6933, 0.7203, 0.3101], ["H", 0.39, 0.3867, 0.2482], ["H", 0.8669, 0.8325, 0.2121], ["H", 0.0666, 0.4326, 0.2223], ["H", 0.1603, 0.196, 0.215], ["H", 0.3869, 0.1599, 0.9087], ["H", 0.7633, 0.5878, 0.8388], ["H", 0.1399, 0.1028, 0.9028], ["H", 0.0563, 0.4966, 0.8987]]}, "structure_after_r2scan": {"lattice_angstrom": [[11.424, 0.0, 0.0], [-5.712, 9.894, 0.0], [0.0, 0.0, 26.433]], "sites_fractional": [["W", 0.0993, 0.657, 0.0607], ["Se", 0.7651, 0.3226, 0.9972], ["Se", 0.7658, 0.3224, 0.1241], ["W", 0.2658, 0.988, 0.0613], ["Se", 0.9324, 0.6558, 0.9974], ["Se", 0.9327, 0.6555, 0.1243], ["W", 0.0986, 0.1555, 0.0603], ["Se", 0.7674, 0.8233, 0.9973], ["Se", 0.7659, 0.8233, 0.1234], ["W", 0.2674, 0.4892, 0.0597], ["Se", 0.9318, 0.156, 0.9973], ["Se", 0.9312, 0.1555, 0.1232], ["W", 0.4322, 0.8226, 0.0605], ["Se", 0.0987, 0.4896, 0.9976], ["Se", 0.1001, 0.4886, 0.1226], ["W", 0.4326, 0.3235, 0.0606], ["Se", 0.1, 0.9875, 0.9983], ["Se", 0.0999, 0.9901, 0.1241], ["W", 0.5996, 0.656, 0.0604], ["Se", 0.2656, 0.3213, 0.9969], ["Se", 0.2654, 0.3228, 0.123], ["W", 0.7652, 0.9899, 0.0601], ["Se", 0.4338, 0.6569, 0.997], ["Se", 0.4325, 0.6553, 0.1234], ["W", 0.5998, 0.156, 0.0608], ["Se", 0.2656, 0.8227, 0.9973], ["Se", 0.2661, 0.8221, 0.1244], ["W", 0.766, 0.4893, 0.0608], ["Se", 0.4326, 0.1556, 0.9984], ["Se", 0.4329, 0.1568, 0.124], ["W", 0.9335, 0.8222, 0.0609], ["Se", 0.5997, 0.4895, 0.9973], ["Se", 0.599, 0.4895, 0.124], ["W", 0.9307, 0.3214, 0.0603], ["Se", 0.5985, 0.9893, 0.9971], ["Se", 0.5991, 0.9891, 0.1239], ["Ga", 0.8973, 0.9473, 0.7584], ["O", 0.8663, 0.746, 0.4494], ["Ga", 0.8655, 0.7326, 0.2902], ["O", 0.779, 0.2714, 0.3058], ["O", 0.8598, 0.2775, 0.6702], ["Ga", 0.3466, 0.1758, 0.8191], ["O", 0.3085, 0.9746, 0.7179], ["O", 0.98, 0.4336, 0.5742], ["O", 0.0763, 0.1593, 0.2113], ["Ga", 0.1961, 0.0574, 0.7123], ["O", 0.5995, 0.4901, 0.7577], ["Ga", 0.9056, 0.4408, 0.6369], ["O", 0.7075, 0.5416, 0.3869], ["Ga", 0.4986, 0.79, 0.5553], ["O", 0.9516, 0.807, 0.3502], ["O", 0.5698, 0.0171, 0.6965], ["O", 0.2592, 0.4555, 0.5254], ["Ga", 0.3711, 0.6295, 0.7564], ["Y", 0.2018, 0.5349, 0.5921], ["Y", 0.4637, 0.29, 0.4093], ["Ga", 0.3424, 0.1511, 0.5105], ["O", 0.4754, 0.7002, 0.4927], ["Ga", 0.565, 0.1164, 0.5311], ["O", 0.8462, 0.0585, 0.6368], ["Ga", 0.234, 0.917, 0.2943], ["Ga", 0.2469, 0.8469, 0.5354], ["O", 0.6515, 0.1263, 0.5914], ["Ga", 0.0627, 0.9063, 0.6079], ["O", 0.3018, 0.1069, 0.8814], ["O", 0.0219, 0.6522, 0.4092], ["Ga", 0.9542, 0.2951, 0.3021], ["O", 0.752, 0.229, 0.5], ["Ga", 0.8855, 0.6999, 0.6825], ["O", 0.7898, 0.0999, 0.4184], ["O", 0.3147, 0.2497, 0.3529], ["O", 0.3706, 0.3042, 0.2372], ["O", 0.5365, 0.2698, 0.5083], ["O", 0.1329, 0.2712, 0.6212], ["O", 0.8121, 0.541, 0.8252], ["Ga", 0.6391, 0.6625, 0.7323], ["O", 0.2805, 0.9136, 0.3624], ["O", 0.6091, 0.2679, 0.6897], ["Ga", 0.7483, 0.423, 0.3381], ["O", 0.658, 0.592, 0.6653], ["Ga", 0.0835, 0.8902, 0.8236], ["O", 0.9406, 0.8591, 0.2386], ["O", 0.4875, 0.8579, 0.4173], ["O", 0.5471, 0.7325, 0.7738], ["O", 0.4112, 0.0714, 0.2776], ["O", 0.3769, 0.029, 0.5442], ["O", 0.1656, 0.0379, 0.2909], ["O", 0.0102, 0.4882, 0.8703], ["Ga", 0.9429, 0.068, 0.8671], ["Y", 0.1093, 0.8807, 0.4144], ["O", 0.0159, 0.2363, 0.8269], ["O", 0.9683, 0.4733, 0.7755], ["O", 0.2895, 0.1051, 0.4467], ["O", 0.9449, 0.9365, 0.8238], ["Ga", 0.1369, 0.188, 0.3685], ["O", 0.2722, 0.22, 0.5548], ["O", 0.0353, 0.4396, 0.4665], ["O", 0.0855, 0.3191, 0.7241], ["Ga", 0.9905, 0.193, 0.6734], ["O", 0.0019, 0.4236, 0.2459], ["Ga", 0.2052, 0.4135, 0.4583], ["O", 0.8085, 0.3903, 0.4021], ["O", 0.222, 0.5023, 0.789], ["Ga", 0.1022, 0.4953, 0.7288], ["Ga", 0.9494, 0.1091, 0.4465], ["O", 0.9871, 0.9928, 0.5638], ["O", 0.2, 0.0533, 0.6395], ["O", 0.3871, 0.4108, 0.4527], ["Y", 0.8314, 0.7899, 0.5263], ["O", 0.5308, 0.9673, 0.7904], ["Ga", 0.3482, 0.1961, 0.29], ["O", 0.4669, 0.3843, 0.6231], ["Ga", 0.662, 0.4348, 0.5366], ["Ga", 0.5937, 0.1481, 0.3021], ["Ga", 0.0071, 0.0525, 0.2666], ["Ga", 0.8471, 0.5706, 0.4333], ["Ga", 0.6385, 0.4186, 0.6526], ["O", 0.3135, 0.2421, 0.7012], ["O", 0.8227, 0.5069, 0.4999], ["O", 0.7742, 0.0362, 0.8766], ["O", 0.6177, 0.5685, 0.5313], ["Ga", 0.3483, 0.727, 0.4536], ["Ga", 0.2906, 0.2396, 0.6284], ["O", 0.736, 0.4209, 0.5973], ["Ga", 0.4568, 0.9693, 0.3786], ["Ga", 0.6589, 0.9207, 0.4454], ["O", 0.1934, 0.0455, 0.7865], ["Ga", 0.0709, 0.5243, 0.4043], ["O", 0.0789, 0.8175, 0.5526], ["O", 0.5679, 0.2926, 0.328], ["O", 0.2535, 0.571, 0.4175], ["Ga", 0.7659, 0.8737, 0.6371], ["O", 0.0609, 0.2191, 0.3119], ["O", 0.6799, 0.8433, 0.5747], ["O", 0.7771, 0.0092, 0.7638], ["O", 0.3236, 0.3235, 0.801], ["O", 0.1482, 0.7484, 0.2691], ["Ga", 0.4465, 0.5254, 0.5074], ["O", 0.3182, 0.7535, 0.5676], ["Ga", 0.4783, 0.0636, 0.7455], ["Ga", 0.9377, 0.3426, 0.8262], ["O", 0.702, 0.8449, 0.3903], ["O", 0.8064, 0.9445, 0.4854], ["Ga", 0.1646, 0.3192, 0.7864], ["Ga", 0.7053, 0.9015, 0.3232], ["Y", 0.7263, 0.3878, 0.7629], ["Ga", 0.0022, 0.6264, 0.8297], ["O", 0.4087, 0.5248, 0.7076], ["Ga", 0.0957, 0.1778, 0.5568], ["O", 0.9908, 0.2009, 0.5115], ["Y", 0.7928, 0.0693, 0.5522], ["O", 0.0699, 0.7956, 0.6704], ["O", 0.4279, 0.6243, 0.598], ["O", 0.084, 0.5291, 0.662], ["O", 0.0305, 0.0323, 0.4076], ["O", 0.247, 0.8067, 0.4686], ["Ga", 0.7, 0.0593, 0.821], ["O", 0.0766, 0.1224, 0.9112], ["Ga", 0.6778, 0.1649, 0.6575], ["O", 0.5487, 0.1371, 0.4116], ["O", 0.8324, 0.5173, 0.6872], ["Ga", 0.032, 0.5775, 0.2858], ["O", 0.8284, 0.7671, 0.737], ["O", 0.0604, 0.7722, 0.8723], ["O", 0.635, 0.8003, 0.6855], ["Ga", 0.6065, 0.9021, 0.7355], ["Ga", 0.7303, 0.2191, 0.4278], ["Ga", 0.492, 0.5555, 0.6415], ["O", 0.8586, 0.5618, 0.2918], ["O", 0.4973, 0.2112, 0.7825], ["Ga", 0.4235, 0.3821, 0.741], ["O", 0.0238, 0.054, 0.7113], ["Ga", 0.9049, 0.4016, 0.5119], ["O", 0.5782, 0.9846, 0.3256], ["O", 0.2663, 0.6888, 0.7247], ["O", 0.8341, 0.0222, 0.2826], ["O", 0.872, 0.794, 0.6252], ["O", 0.0376, 0.4678, 0.338], ["Ga", 0.1855, 0.7924, 0.719], ["O", 0.0935, 0.2779, 0.4165], ["O", 0.0741, 0.7564, 0.775], ["O", 0.5819, 0.9617, 0.5127], ["Ga", 0.7787, 0.7369, 0.3824], ["O", 0.7579, 0.2414, 0.8121], ["O", 0.7091, 0.733, 0.3103], ["H", 0.411, 0.3976, 0.2471], ["H", 0.8769, 0.842, 0.2115], ["H", 0.0559, 0.4284, 0.2169], ["H", 0.1731, 0.2161, 0.2168], ["H", 0.3688, 0.1309, 0.9077], ["H", 0.773, 0.5862, 0.8432], ["H", 0.1518, 0.1099, 0.9014], ["H", 0.0321, 0.4931, 0.9059]]}, "definitions": "The barrier for holes is the channel's valence edge less the insulator's, and that for electrons is the insulator's conduction edge less the channel's. By our own rule, the glass's valence edge passes over one filled level for every 20 anions, which in oxides usually puts it 0.2 to 0.7 eV under the highest, and with nitrogen can put it further. Its conduction edge passes over up to as many empty levels that are spread over fewer than ten atoms.", "run_times": ["r²SCAN and HSE06 on the channel in our DFT code, 2 runs (3 to 12 atoms): 24 to 45 s each on 16 vCPUs (AMD EPYC, Intel Xeon).", "melt, quench and vibrations of the glass with PET-MAD, 6 runs (120 atoms): 2,027 to 2,249 s each on 4 vCPUs (AMD EPYC).", "r²SCAN relaxation of the glass in our DFT code, 6 runs (120 atoms): 120 to 262 s each on 16 vCPUs (AMD EPYC).", "levels of the glass in our DFT code, once with HSE06 and twice with dielectric-dependent PBE0, 6 runs (120 atoms): 415 to 576 s each on 16 vCPUs (AMD EPYC, Intel Xeon).", "melt and quench of the film with PET-MAD, 16 runs (157 atoms): 1,183 to 3,235 s each on 4 vCPUs (AMD EPYC, Intel Xeon).", "relaxation of the sheet on the film with PET-MAD and D3, 16 runs (193 atoms): 450 to 908 s each on 4 vCPUs (AMD EPYC).", "r²SCAN+rVV10 relaxation of the stack in our DFT code, 16 runs (193 atoms): 82 to 272 s each on 16 vCPUs (AMD EPYC, Intel Xeon)."]}